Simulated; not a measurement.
{"formula": "MnPd3", "space_group": "Pm-3m", "property": "magnetic ground state among collinear orders", "method": {"name": "r²SCAN", "program": "dft", "known_error": "On metals of V to Ni other than oxides and halides in our tests, it told rightly whether a magnet has a net moment or is an antiferromagnet in 82 of 96, made strong magnets' net moments 14% too large on average, and gave moments to 13 of 22 that have no magnetic order. Its competing phases and elements may have used one too. Put on one zero, their energies agreed within 0.13 meV per atom in nine of ten, but about one magnetic run in fifty ended in another state."}, "notes": ["The moments are spins alone, and a site's is that within a sphere whose radius is about 0.4 of its atom's shortest bond.", "r²SCAN can give a metal moments that are too large, or that the real one lacks, and can choose the wrong order."], "caution": "Some of these results are doubtful; see the notes after them.", "values": {"magnetic_order": "antiferromagnetic", "kind_of_order_is_decided_in_this_method": false, "net_moment_μB_per_formula_unit": 0.0, "site_moments_μB": {"Mn": [4.18, -4.18], "Pd": [0.19, -0.19, 0.17, -0.17, 0.0]}, "list_of_orders": [{"order": "parallel spins", "energy_meV_per_magnetic_atom": 0}, {"order": "the ground state's order (spins opposed in 1/6 of the Mn–Mn pairs at 3.90 Å)", "energy_meV_per_magnetic_atom": 1.1}, {"order": "spins opposed in 1/3 of the Mn–Mn pairs at 3.90 Å", "energy_meV_per_magnetic_atom": 45}, {"order": "spins opposed in 2/3 of the Mn–Mn pairs at 3.90 Å", "energy_meV_per_magnetic_atom": 50}, {"order": "spins opposed in all of the Mn–Mn pairs at 3.90 Å", "energy_meV_per_magnetic_atom": 103}]}, "structure": {"cell": {"a": 3.901}, "sites": [["Mn", "1a", 0, 0, 0], ["Pd", "3c", 0, 0.5, 0.5]], "relaxed_in": "r²SCAN", "starting_structure": "a calculated one from the Open Quantum Materials Database"}, "ground_state": {"method": "r²SCAN", "program": "dft", "energy_above_hull_meV_per_atom": 0}, "notes_on_the_results": {"notes": ["By their coarse meshes of k-points, the list's energies can be several meV off.", "The magnetic order is undecided, since the lowest states are too close to rank with confidence. One of them has a net moment of 5.0 μB per formula unit, and the values are for another. Spins are opposed in 1/6 of the Mn–Mn pairs at 3.90 Å and in 1/3 at 5.52 Å. The spins form (100) layers 3.9 Å apart, two up and two down.", "This is the lowest state found from five collinear starts. The list's distances and energies, per Mn, are from rougher runs with fewer k-points, on the structure relaxed from parallel spins. With the full k-points, and relaxed only where that promised a gain, this state lies 3.5 meV per Mn below parallel spins. Relaxing this order promised next to no gain, so its structure is the one to which the parallel start relaxed."]}}